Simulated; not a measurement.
{"formula": "Mo3Al", "space_group": "Pm-3n", "property": "dilute substitutional solute", "of": {"solute": "Cu"}, "method": {"name": "r²SCAN supercell, relaxed in a fixed cell and corrected for its strain", "program": "dft", "known_error": "In pure non-magnetic metals, plain r²SCAN missed 22 measured heats of solution by 0.13 eV on average and up to 0.5, 32 changes of volume by 0.6 Å³ and up to 3.8, with transition metals' the worst, and 18 bindings with a vacancy by 0.07 eV and up to 0.2, and all three heats at saturation were 0.3 to 0.7 eV too high; no compound was checked."}, "notes": ["One atom of Cu took the place of one of Al or Mo in a supercell of 64 atoms that repeats every 9.9 Å, and the atoms were relaxed in the fixed cell. Each of two unlike sites was calculated."], "structure": {"cell": {"a": 4.946}, "sites": [["Mo", "6c", 0.25, 0, 0.5], ["Al", "2a", 0, 0, 0]], "relaxed_in": "r²SCAN", "starting_structure": "a calculated one from the Materials Project"}, "values": {"replaces": "Al", "heat_of_solution_from_its_element_eV": 0.51, "chemical_potential_of_the_replaced_atom_for_that_heat_from_its_element_eV": -1.03, "heat_of_solution_at_saturation_eV": 0.51, "change_of_volume_Å3_per_solute_atom": -2.1, "strongest_binding_with_a_neighbouring_vacancy_that_is_not_rare_at_that_chemical_potential_eV": -0.09, "that_vacancy_is_of": "Al"}, "ground_state": {"method": "r²SCAN", "program": "dft", "energy_above_hull_meV_per_atom": 0, "magnetic_order": "none"}, "notes_on_the_results": {"notes": ["Its heat of solution on Al is 0.51 eV, counted from fcc Cu (space group Fm-3m). That is for the growth of the host that favours the solute most, with a chemical potential, counted from the element at 0 K, of −1.03 eV for Al, in equilibrium with elemental Mo. The heat would be 1.71 eV on Mo, in the growth that favours each. So those differences needn't be site preferences. The Cu prefers the site of Al to that of Mo by 1.40 eV where the host is grown poorest in Al, and the site of Al to that of Mo by 0.62 eV where it is poorest in Mo. None of the compounds of Cu that were calculated would form first in that growth, so the heat at saturation is the same. The higher the heat at saturation, the less dissolves.", "With the Cu on Al, relaxing moves the nearest atoms: 12 Mo by 0.02 Å inwards. The Cu stays on the site, and as nearest neighbours has 12 Mo at 2.75 Å. By the cell's stress and the host's bulk modulus, each atom of Cu would shrink the crystal by 2.1 Å³, or 14% of a mean atom's volume. The Cu has next to no moment.", "On Mo the Cu would change the volume by −1.6 Å³, and has 2 Mo at 2.52 Å and 4 Al at 2.72 Å.", "Its binding energy with a vacancy of Al at 4.28 Å is −0.09 eV, so they repel. There the Cu, which is on Al, hardly moves towards the empty site or away. With other neighbours it is −0.10 eV for Mo at 2.76 Å. Each is counted from the solute and the vacancy in cells of their own, with every cell corrected for its strain. A lone vacancy takes 2.86 eV on Al and 3.54 eV on Mo, in the growth for which the heat of solution is given. A kind that takes over 0.3 eV more than the cheapest is rare, and its binding doesn't count.", "No site between the atoms was calculated. Each cell was relaxed again after the Cu, or a lone vacancy's neighbour, had been pushed 0.3 Å off its place, so that no symmetry could hold it. That gained no more than 0.02 eV. A lower form may still have been missed. Zero-point motion and the entropy of vibrations are left out."]}, "run_times": {"this_property": ["Choice of a supercell: 2 s on 16 vCPUs (AMD EPYC).", "r²SCAN single point, 3 runs (8 atoms, 2,048 k-points): 9 to 13 s each on 4 vCPUs, summing to 34 s.", "r²SCAN single point, 14 runs: from 18 s (64 atoms, 3×3×3 k-mesh, spin-polarised) to 4.8 min (63 atoms, 256 k-points) on 16 vCPUs (AMD EPYC), summing to 20 min.", "r²SCAN relaxation in a fixed cell, 18 runs (3×3×3 k-mesh): from 14 s (64 atoms, 3 steps) to 1.9 min (64 atoms, 6 steps) on 16 vCPUs (AMD EPYC), summing to 16 min.", "Together these used 9.7 vCPU-hours.", "Its runs, timed or not, include those on the perfect crystal, but not any shared ones behind its elements' energies and its competing phases."]}}